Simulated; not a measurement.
{"formula": "Ti5AlTe2", "space_group": "I4/mcm", "property": "relaxed structure and formation energy", "method": {"name": "r²SCAN", "program": "dft", "known_error": "On compounds other than oxides and halides in our tests, it missed measured formation enthalpies by 0.06 eV per atom and volumes by 1.6% on average. Its competing phases and elements may have used any of our builds. Put on one zero, their energies agreed within 0.13 meV per atom in nine of ten, but about one magnetic run in fifty ended in another state."}, "notes": ["A learned potential took the relaxation's first steps, and DFT finished it. No distortion of lower symmetry was looked for, except any that an order of spins or orbitals brings, so the crystal may be unstable against one.", "The values with spin–orbit coupling rest on a further run, with no atom moved and the spins started along c. All the others leave it out.", "The hull is built from a list of measured and predicted phases of these elements, in the same method. Most of those were relaxed by a learned potential and then loosely by DFT, which in a few left the potential's cell as it was.", "In our tests the cohesive energies of 22 transition metals missed by 0.4 eV per atom on average, and a compound carries its elements' errors in proportion.", "The states at the Fermi level are averaged over about 0.1 eV.", "A label such as Ti1 counts that element's sites, in the structure's order.", "The formation energy is relative to ω-Ti (lower in r²SCAN than its usual form), fcc Al and trigonal Te.", "Our list of phases has no other structure of this formula, so none was compared."], "caution": "Some of these results are doubtful; see the notes after them.", "values": {"formation_energy_eV_per_atom": -0.552, "energy_above_hull_meV_per_atom": 30, "cohesive_energy_eV_per_atom": 4.5, "band_gap_eV": 0.0, "states_at_fermi_level_per_eV_per_atom": 0.86, "unenhanced_sommerfeld_coefficient_mJ_per_K2_per_mol_of_atoms": 2.03, "density_g_per_cm3": 6.12, "volume_Å3_per_atom": 17.69, "magnetic_order": "ferromagnetic", "kind_of_order_is_decided_in_this_method": false, "net_moment_μB_per_formula_unit": 0.78, "formation_energy_with_spin_orbit_eV_per_atom": -0.546, "band_gap_with_spin_orbit_eV": 0.0, "dimensions_of_bonding": 3, "is_polar": false, "nearest_neighbours_Å": {"Al–Al": 2.62, "Ti–Ti": 2.62, "Ti–Al": 2.73, "Ti–Te": 2.74}, "neighbours": {"Ti1": "10 Ti (2 at 2.62 and 8 at 3.31 Å) and 4 Te at 2.74 Å [TiTe₄ tetrahedron, angles 103 to 123°]", "Ti2": "2 Al at 2.73 Å, 4 Te (1 at 2.77, 1 at 2.78 and 2 at 3.04 Å) and 9 Ti at 3.04 to 3.39 Å", "Al": "2 Al at 2.62 Å and 8 Ti at 2.73 Å", "Te": "10 Ti at 2.74 to 3.04 Å"}, "lowest_mixture_of_other_formulas": [{"formula": "Ti5Te4", "space_group": "I4/m", "share_of_atoms": 0.562, "formation_energy_eV_per_atom": -0.788, "structure_is_from": "the Materials Project"}, {"formula": "Ti3Al", "space_group": "P6_3/mmc", "share_of_atoms": 0.375, "formation_energy_eV_per_atom": -0.296, "structure_is_from": "the Materials Project"}, {"formula": "TiAl", "space_group": "P4/mmm", "share_of_atoms": 0.062, "formation_energy_eV_per_atom": -0.444, "structure_is_from": "the Materials Project"}], "energy_above_that_mixture_meV_per_atom": 30}, "structure": {"cell": {"a": 10.401, "c": 5.234}, "sites": [["Ti", "4b", 0, 0.5, 0.25], ["Ti", "16k", 0.0743, 0.2178, 0], ["Al", "4a", 0, 0, 0.25], ["Te", "8h", 0.1638, 0.6638, 0]], "relaxed_in": "r²SCAN", "before_relaxation": {"source": "a guess, made by putting other elements into another crystal's structure, and relaxing or resizing it with learned potentials", "space_group": "I4/mcm", "cell": {"a": 10.428, "c": 5.18}, "sites": [["Ti", "4b", 0, 0.5, 0.25], ["Ti", "16k", 0.0751, 0.217, 0], ["Al", "4a", 0, 0, 0.25], ["Te", "8h", 0.1635, 0.6635, 0]]}}, "notes_on_the_results": {"notes": ["Through its 4 Te, Ti1 shares edges with 10 Ti, and corners with 16 Ti (Ti–Te–Ti 118 to 137°). Through its 4 Te, Ti2 shares a face with 1 Ti, edges with 8 Ti, and corners with 17 Ti (Ti–Te–Ti 75 to 172°). That count leaves out Al.", "The relaxed crystal is itself among the listed phases, one built by analogy with a form of Ti₅AlSb₂.", "The magnetic order is undecided, since the lowest states are too close to rank with confidence. DFT often gives a metal weak moments that the real one lacks, so this one's may not be real.", "Its states at the Fermi level have no value with spin–orbit coupling, since the ground state and the further runs with it and without it don't all have the same net moment, which may or may not be the coupling's doing."]}, "run_times": {"relaxation_and_ground_state": ["The learned potential PET-MAD, first guess at the structure, which DFT may not use (16 atoms): 26 s on 4 vCPUs (AMD EPYC).", "r²SCAN single point, 4 runs (16 atoms): from 15 s (160 k-points, light settings) to 66 s (320 k-points) on 4 vCPUs (Intel Xeon), summing to 2.1 min.", "r²SCAN single point, 31 runs (spin-polarised): from 14 s to 72 s (both of those: 16 atoms, 160 k-points, light settings) on 16 vCPUs, summing to 16 min.", "r²SCAN relaxation (16 atoms, 160 k-points, spin-polarised, 4 steps): 12 s on 16 vCPUs (AMD EPYC).", "r²SCAN single point with band energies (16 atoms, 320 k-points, bands at 129 k-points, spin-polarised): 34 s on 16 vCPUs (AMD EPYC).", "r²SCAN single point with density of states (16 atoms, 81 k-points, 648-point k-mesh for the density of states, spin-polarised): 16 s on 16 vCPUs (AMD EPYC).", "r²SCAN+SOC single point with density of states (16 atoms, 81 k-points, 648-point k-mesh for the density of states): 53 s on 16 vCPUs (AMD EPYC).", "Together these used 4.8 vCPU-hours."]}}